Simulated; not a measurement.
{"formula": "CuWO4", "space_group": "P-1", "property": "relaxed structure and ground state", "method": {"name": "revPBE", "program": "dft", "in_general": "The crystal is relaxed with density functional theory in a plane-wave PAW code, using revPBE, a GGA functional, with spin. DFT starts from a learned potential's guess (PET-MAD or PET-OMat) where that lies near the starting structure, and from the starting structure too where the guess goes far. A few collinear magnetic orders are tried wherever a moment survives, and the relaxation keeps the starting symmetry unless such an order lowers it. All this is at 0 K, for perfectly ordered crystals, without zero-point energy, spin–orbit coupling, a Hubbard U or long-range dispersion forces."}, "values": {"volume_Å3_per_atom": 13.21, "density_g_per_cm3": 6.52, "formation_energy_eV_per_atom": -1.459, "band_gap_eV": 0.81, "least_direct_gap_eV": 0.81, "magnetic_order": "antiferromagnetic", "net_spin_moment_μB_per_formula_unit": 0.0, "largest_atomic_spin_moment_μB": 0.57}, "structure": {"cell": {"a": 5.199, "b": 4.948, "c": 6.552, "alpha": 83.89, "beta": 72.25, "gamma": 81.66}, "sites": [["Cu", "2i", 0.0078, 0.2542, 0.346], ["W", "2i", 0.4771, 0.2682, 0.8433], ["O", "2i", 0.2307, 0.8965, 0.3765], ["O", "2i", 0.2725, 0.4612, 0.6926], ["O", "2i", 0.2914, 0.9786, 0.9453], ["O", "2i", 0.2966, 0.435, 0.1309]], "relaxed_in": "revPBE", "starting_structure": "a measured one from the Crystallography Open Database", "before_relaxation": {"space_group": "P-1", "cell": {"a": 4.71, "b": 4.885, "c": 5.845, "alpha": 88.35, "beta": 82.8, "gamma": 87.49}, "sites": [["Cu", "2i", 0.0065, 0.2445, 0.3392], ["W", "2i", 0.4775, 0.2553, 0.8271], ["O", "2i", 0.2365, 0.9015, 0.3802], ["O", "2i", 0.2527, 0.4255, 0.6433], ["O", "2i", 0.2825, 0.9465, 0.909], ["O", "2i", 0.2845, 0.4271, 0.1222]]}}, "measured": ["Measured at an unlisted temperature: a = 4.710 Å, b = 4.885 Å, c = 5.845 Å, α = 88.35°, β = 82.80° and γ = 87.49° (Schofield et al., Acta Crystallographica B, 1997; COD 2101692). The relaxed volume is 18.9% larger. In the measured cell, the relaxed fractional coordinates put the farthest atom 0.36 Å from its measured place."], "notes_on_the_results": {"notes": ["Relaxed CuWO₄: space group P-1, 12 atoms in the primitive cell, 13.21 Å³ per atom, 6.52 g/cm³", "Neighbours: Cu has 4 O (1 at 1.93, 1 at 1.97 and 2 at 2.00 Å) [CuO₄, with angles of 81 to 165°]. W has 6 O at 1.78 to 2.26 Å [WO₆ octahedron, uneven bonds, angles 72 to 102°]. O1 has 1 W at 1.90 Å and 2 Cu at 2.00 Å. O2 has 1 W at 1.78 Å and 1 Cu at 1.93 Å (W–O–Cu 154°). O3 has 2 W at 1.80 and 2.26 Å (104° apart). O4 has 1 Cu at 1.97 Å and 2 W at 2.03 and 2.06 Å. The shortest Cu–Cu distance is 3.05 Å, W–W 3.21 Å and Cu–W 3.45 Å.", "DFT ends in this structure from a learned potential's guess, which lay near the starting structure.", "Formation energy: −1.459 eV per atom, from fcc Cu (space group Fm-3m), bcc W (space group Im-3m) and O₂ molecules.", "Magnetism: antiferromagnetic, with no net moment. Spins are opposed in all of the Cu–Cu pairs at 3.05 Å and in none at 3.30 Å. The spins form alternating (1 −1 2) layers, 2.5 Å apart. The moments within atomic spheres, whose radii are about 0.4 of each atom's shortest bond and so grow with it, are Cu ±0.57, O2 ±0.04, O4 ±0.06 μB.", "This is the lowest state found from 22 collinear starts. On the structure relaxed from parallel spins, rougher runs with fewer k-points give the states these energies in meV per Cu, by the share of Cu–Cu pairs that are opposed: this order (all at 3.01 Å, none at 3.34 Å, all at 4.94 Å, none at 4.97 Å and all at 5.25 Å), −34; all at 3.01 Å, all at 3.34 Å, none at 4.94 Å, all at 4.97 Å and none at 5.25 Å, −30; all at 3.01 Å, none at 3.34 Å, all at 4.94 Å, all at 4.97 Å and none at 5.25 Å, −29; none at 3.01 Å, all at 3.34 Å, all at 4.94 Å, all at 4.97 Å and none at 5.25 Å, −26; parallel, 0. With each relaxed and with the full k-points, this state lies 37 meV per Cu below parallel spins. The list leaves out further states, from −25 up.", "Band gap (revPBE): 0.81 eV, direct. That is in the zone of the magnetic cell, which is twice as large as the crystal's primitive cell and folds its bands."]}, "run_times": {"this_calculation": ["revPBE single point, 11 runs (12 atoms): from 5 s (80 k-points, light settings) to 30 s (140 k-points, spin-polarised, light settings) on 4 vCPUs, summing to 2.6 min.", "revPBE single point, 20 runs (spin-polarised): from 7 s (24 atoms, 40 k-points, light settings) to 39 s (24 atoms, 72 k-points, light settings) on 16 vCPUs, summing to 4.1 min.", "revPBE relaxation, 3 runs (spin-polarised): from 13 s (12 atoms, 120 k-points, 2 steps) to 31 s (12 atoms, 144 k-points, 12 steps) on 16 vCPUs, summing to 66 s.", "revPBE single point with band energies, 3 runs (24 atoms, 140 k-points, spin-polarised): from 18 s (bands at 30 k-points) to 2.3 min (bands at 231 k-points) on 16 vCPUs, summing to 3.0 min.", "Together these used 2.4 vCPU-hours."]}}